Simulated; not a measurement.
{"formula": "InSnSb", "space_group": "R3m", "property": "relaxed structure and formation energy", "method": {"name": "r²SCAN+rVV10", "program": "dft"}, "notes": ["A learned potential took the relaxation's first steps, and DFT finished it. No distortion of lower symmetry was looked for, except any that an order of spins or orbitals brings, so the crystal may be unstable against one.", "The values with spin–orbit coupling rest on a further run, with no atom moved. All the others leave it out.", "The hull is built from a list of measured and predicted phases of these elements, in the same method. Most of those were relaxed by a learned potential and then loosely by DFT, which in a few left the potential's cell as it was.", "The states at the Fermi level are averaged over about 0.1 eV.", "A label such as In1 counts that element's sites, in the structure's order.", "The formation energy is relative to fcc In, grey Sn and rhombohedral Sb.", "Our list of phases has no other structure of this formula, so none was compared."], "values": {"formation_energy_eV_per_atom": -0.002, "energy_above_hull_meV_per_atom": 132, "cohesive_energy_eV_per_atom": 2.97, "band_gap_eV": 0.0, "states_at_fermi_level_per_eV_per_atom": 0.4, "unenhanced_sommerfeld_coefficient_mJ_per_K2_per_mol_of_atoms": 0.95, "density_g_per_cm3": 6.76, "volume_Å3_per_atom": 29.08, "magnetic_order": "none", "formation_energy_with_spin_orbit_eV_per_atom": 0.001, "band_gap_with_spin_orbit_eV": 0.0, "states_at_fermi_level_with_spin_orbit_per_eV_per_atom": 0.4, "dimensions_of_bonding": 3, "is_polar": true, "nearest_neighbours_Å": {"Sn–Sb": 2.96, "In–Sb": 3.09}, "neighbours": {"In1": "3 Sb at 3.09 Å and 3 Sn at 3.20 Å", "In2": "3 Sb at 3.09 Å and 3 Sn at 3.14 Å", "Sn1": "3 Sb at 2.99 Å and 3 In at 3.20 Å", "Sn2": "3 Sb at 2.96 Å and 3 In at 3.14 Å", "Sb1": "3 Sn at 2.96 Å and 3 In at 3.09 Å", "Sb2": "3 Sn at 2.99 Å and 3 In at 3.09 Å"}, "lowest_mixture_of_other_formulas": [{"formula": "InSb", "space_group": "F-43m", "share_of_atoms": 0.667, "formation_energy_eV_per_atom": -0.201, "structure_is_from": "the Materials Project"}, {"formula": "Sn", "share_of_atoms": 0.333}], "energy_above_that_mixture_meV_per_atom": 132}, "structure": {"cell": {"a": 4.25, "c": 33.469}, "sites": [["In", "3a", 0, 0, 0], ["In", "3a", 0, 0, 0.1647], ["Sn", "3a", 0, 0, 0.2722], ["Sn", "3a", 0, 0, 0.7728], ["Sb", "3a", 0, 0, 0.3897], ["Sb", "3a", 0, 0, 0.5542]], "relaxed_in": "r²SCAN+rVV10", "before_relaxation": {"source": "a calculated one from the Alexandria database", "space_group": "R3m", "cell": {"a": 4.377, "c": 33.338}, "sites": [["In", "3a", 0, 0, 0], ["In", "3a", 0, 0, 0.1638], ["Sn", "3a", 0, 0, 0.2708], ["Sn", "3a", 0, 0, 0.7713], ["Sb", "3a", 0, 0, 0.3892], ["Sb", "3a", 0, 0, 0.5538]]}}, "notes_on_the_results": {"notes": ["No moments survive from a start with parallel spins."], "on_the_method": {"known_error": "On compounds with a large volume per atom in our tests, it missed measured formation enthalpies by 0.06 eV per atom and volumes by 1.7% on average. Its competing phases and elements may have used any of our builds. Put on one zero, their energies agreed within 0.13 meV per atom in nine of ten, but about one magnetic run in fifty ended in another state."}}, "run_times": {"relaxation_and_ground_state": ["The learned potential PET-MAD, first guess at the structure, which DFT may not use (6 atoms): 12 s on 4 vCPUs (Intel Xeon).", "r²SCAN+rVV10 single point, 4 runs (6 atoms): from 10 s (242 k-points, light settings) to 20 s (675 k-points) on 4 vCPUs (AMD EPYC), summing to 60 s.", "r²SCAN+rVV10 relaxation, 2 runs (6 atoms): 10 s (675 k-points, 4 steps) and 13 s (338 k-points, 7 steps) on 16 vCPUs (AMD EPYC).", "r²SCAN+rVV10 single point with band energies (6 atoms, 338 k-points, bands at 144 k-points): 11 s on 16 vCPUs (AMD EPYC).", "r²SCAN+rVV10 single point with density of states (6 atoms, 98 k-points, 784-point k-mesh for the density of states): 16 s on 4 vCPUs (AMD EPYC).", "r²SCAN+rVV10+SOC single point with density of states (6 atoms, 98 k-points, 784-point k-mesh for the density of states): 16 s on 16 vCPUs (AMD EPYC).", "Together these used 19 vCPU-minutes."]}}